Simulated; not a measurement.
{"series": "the step X–H + HF → X–F + H₂ (X is the site's own atom), at the dangling bonds in a stack of HfO₂ on Si(001)", "what_changes": "the site", "about": "These values are gathered from the members' own records, and the series may have further members that aren't given here. A pair of members is compared in the methods that have both. The methods disagree on it if two put it in opposite orders, each by more than any stated margin, and it's otherwise too close to tell if one is within that margin. Signs are counted likewise. A percentage is null where the mean size is within the margin. Agreement between methods doesn't show that they're right.", "quantities": [{"quantity": "the barrier from the start, in eV", "methods_and_checks": ["Plane-wave PAW DFT, with waves that fade out about a cutoff of 510 eV and end at 561, the one k-point (¼, ¼, ¼) and 0.01 eV of Gaussian smearing. A learned potential proposed each route, and r²SCAN and HSE06 each relaxed its ends and its elastic band, unless a member's note says otherwise. The other hybrids are single points on HSE06's path, and the other functionals on r²SCAN's. Each member has its own lowest route, so the partner atoms can differ, as well as what the series changes. A route has a start and an end. Each is this route's own local minimum, with the reactants or the products side by side, and their lowest form can lie well under it. A site alone was relaxed once from the clean stack's structure, with no search for lower forms. Against 10 measured activation energies of H₂'s reaction with dangling bonds and of the H's loss, with zero-point terms, HSE06 was 0.35 eV off on average (16% of their size). That missed our marks, but beat predicting no change between like cases. The others' mean misses were: HISS 0.36 eV (17%), r²SCAN 0.39 eV (18%). At the Si and Ge of a channel, its barriers counted from H₂ in the gas were on average 0.33 eV too low (21%), and its energies to free an H atom 0.48 eV too high (18%). Some of the measured barriers count from H₂ dissolved in the oxide, which could move that first error by 0.1 eV (6%) either way. Those are all in Si, SiGe, SiC or SiO₂, and no other material's, passivant's or step's energy was checked."], "members": [{"member": "a dangling bond on Si, backed by three Si, at H111, 0.6 Å into the Si from interface 1, the upper (001) face of Si under HfO₂", "note": "In HSE06 the program warned that an end may lie above its minimum, which would make the barrier from it too low. In HSE06 the path passes a well of at least 0.89 eV, so it is more than one step, and only one of its tops was climbed. In HSE06 the path dips at least 0.06 eV under its end on that side of the top, so the barrier from that dip is higher. The two paths differ in whether Hf224–F239 changes, so some of the functionals' spread may come from that.", "HSE06": 1.34, "HISS": 1.44, "r²SCAN": 1.22, "r²SCAN+rVV10": 1.18, "RPBE": 1.1}, {"member": "a dangling bond on Si, backed by three Si, at H124, 0.7 Å into the Si from interface 2, the lower (001) face of Si under HfO₂", "HSE06": 1.58, "HISS": 1.67, "r²SCAN": 1.55, "r²SCAN+rVV10": 1.56, "RPBE": 1.48}, {"member": "a dangling bond on Si, backed by two Si and one O, at H113, 0.4 Å into the Si from interface 1, the upper (001) face of Si under HfO₂", "HSE06": 0.77, "HISS": 0.78, "r²SCAN": 0.65, "r²SCAN+rVV10": 0.63, "RPBE": 0.58}, {"member": "a dangling bond on Si, backed by two Si and one O, at H122, 0.6 Å into the Si from interface 2, the lower (001) face of Si under HfO₂", "HSE06": 1.12, "HISS": 1.23, "r²SCAN": 1.12, "r²SCAN+rVV10": 1.13, "RPBE": 0.89}], "agreement": {"margin": 0.05, "all methods": {"on_each_member's_sign": {"agree": 4, "disagree": 0}, "on_each_pair's_order": {"agree": 5, "disagree": 0, "too_close_to_tell": 1}}, "HISS against HSE06": {"on_each_member's_sign": {"agree": 4, "disagree": 0}, "on_each_pair's_order": {"agree": 6, "disagree": 0}, "mean_difference": 0.0775, "mean_absolute_difference_as_percent_of_the_mean_size": 6.4, "mean_absolute_difference_in_changes_between_members_as_percent_of_their_mean_size": 11.7}, "r²SCAN against HSE06": {"on_each_member's_sign": {"agree": 4, "disagree": 0}, "on_each_pair's_order": {"agree": 6, "disagree": 0}, "mean_difference": -0.0675, "mean_absolute_difference_as_percent_of_the_mean_size": 5.6, "mean_absolute_difference_in_changes_between_members_as_percent_of_their_mean_size": 17.0}, "r²SCAN+rVV10 against HSE06": {"on_each_member's_sign": {"agree": 4, "disagree": 0}, "on_each_pair's_order": {"agree": 5, "disagree": 0, "too_close_to_tell": 1}, "mean_difference": -0.0775, "mean_absolute_difference_as_percent_of_the_mean_size": 6.9, "mean_absolute_difference_in_changes_between_members_as_percent_of_their_mean_size": 23.8}, "RPBE against HSE06": {"on_each_member's_sign": {"agree": 4, "disagree": 0}, "on_each_pair's_order": {"agree": 6, "disagree": 0}, "mean_difference": -0.19, "mean_absolute_difference_as_percent_of_the_mean_size": 15.8, "mean_absolute_difference_in_changes_between_members_as_percent_of_their_mean_size": 17.4}}}, {"quantity": "the reverse barrier, in eV", "methods_and_checks": ["Plane-wave PAW DFT, with waves that fade out about a cutoff of 510 eV and end at 561, the one k-point (¼, ¼, ¼) and 0.01 eV of Gaussian smearing. A learned potential proposed each route, and r²SCAN and HSE06 each relaxed its ends and its elastic band, unless a member's note says otherwise. The other hybrids are single points on HSE06's path, and the other functionals on r²SCAN's. Each member has its own lowest route, so the partner atoms can differ, as well as what the series changes. A route has a start and an end. Each is this route's own local minimum, with the reactants or the products side by side, and their lowest form can lie well under it. A site alone was relaxed once from the clean stack's structure, with no search for lower forms. Against 10 measured activation energies of H₂'s reaction with dangling bonds and of the H's loss, with zero-point terms, HSE06 was 0.35 eV off on average (16% of their size). That missed our marks, but beat predicting no change between like cases. The others' mean misses were: HISS 0.36 eV (17%), r²SCAN 0.39 eV (18%). At the Si and Ge of a channel, its barriers counted from H₂ in the gas were on average 0.33 eV too low (21%), and its energies to free an H atom 0.48 eV too high (18%). Some of the measured barriers count from H₂ dissolved in the oxide, which could move that first error by 0.1 eV (6%) either way. Those are all in Si, SiGe, SiC or SiO₂, and no other material's, passivant's or step's energy was checked."], "members": [{"member": "a dangling bond on Si, backed by three Si, at H111, 0.6 Å into the Si from interface 1, the upper (001) face of Si under HfO₂", "note": "In HSE06 the program warned that an end may lie above its minimum, which would make the barrier from it too low. In HSE06 the path passes a well of at least 0.89 eV, so it is more than one step, and only one of its tops was climbed. In HSE06 the path dips at least 0.06 eV under its end on that side of the top, so the barrier from that dip is higher. The two paths differ in whether Hf224–F239 changes, so some of the functionals' spread may come from that.", "HSE06": 1.71, "HISS": 1.85, "r²SCAN": 1.64, "r²SCAN+rVV10": 1.58, "RPBE": 1.55}, {"member": "a dangling bond on Si, backed by three Si, at H124, 0.7 Å into the Si from interface 2, the lower (001) face of Si under HfO₂", "HSE06": 2.25, "HISS": 2.43, "r²SCAN": 2.31, "r²SCAN+rVV10": 2.31, "RPBE": 2.1}, {"member": "a dangling bond on Si, backed by two Si and one O, at H113, 0.4 Å into the Si from interface 1, the upper (001) face of Si under HfO₂", "HSE06": 1.77, "HISS": 1.86, "r²SCAN": 1.67, "r²SCAN+rVV10": 1.65, "RPBE": 1.55}, {"member": "a dangling bond on Si, backed by two Si and one O, at H122, 0.6 Å into the Si from interface 2, the lower (001) face of Si under HfO₂", "HSE06": 2.33, "HISS": 2.48, "r²SCAN": 2.38, "r²SCAN+rVV10": 2.39, "RPBE": 2.17}], "agreement": {"margin": 0.05, "all methods": {"on_each_member's_sign": {"agree": 4, "disagree": 0}, "on_each_pair's_order": {"agree": 4, "disagree": 0, "too_close_to_tell": 2}}, "HISS against HSE06": {"on_each_member's_sign": {"agree": 4, "disagree": 0}, "on_each_pair's_order": {"agree": 4, "disagree": 0, "too_close_to_tell": 2}, "mean_difference": 0.14, "mean_absolute_difference_as_percent_of_the_mean_size": 6.9, "mean_absolute_difference_in_changes_between_members_as_percent_of_their_mean_size": 12.0}, "r²SCAN against HSE06": {"on_each_member's_sign": {"agree": 4, "disagree": 0}, "on_each_pair's_order": {"agree": 5, "disagree": 0, "too_close_to_tell": 1}, "mean_difference": -0.015, "mean_absolute_difference_as_percent_of_the_mean_size": 3.5, "mean_absolute_difference_in_changes_between_members_as_percent_of_their_mean_size": 25.6}, "r²SCAN+rVV10 against HSE06": {"on_each_member's_sign": {"agree": 4, "disagree": 0}, "on_each_pair's_order": {"agree": 6, "disagree": 0}, "mean_difference": -0.0325, "mean_absolute_difference_as_percent_of_the_mean_size": 4.6, "mean_absolute_difference_in_changes_between_members_as_percent_of_their_mean_size": 32.1}, "RPBE against HSE06": {"on_each_member's_sign": {"agree": 4, "disagree": 0}, "on_each_pair's_order": {"agree": 5, "disagree": 0, "too_close_to_tell": 1}, "mean_difference": -0.172, "mean_absolute_difference_as_percent_of_the_mean_size": 8.6, "mean_absolute_difference_in_changes_between_members_as_percent_of_their_mean_size": 9.0}}}, {"quantity": "the reaction energy, in eV", "methods_and_checks": ["Plane-wave PAW DFT, with waves that fade out about a cutoff of 510 eV and end at 561, the one k-point (¼, ¼, ¼) and 0.01 eV of Gaussian smearing. A learned potential proposed each route, and r²SCAN and HSE06 each relaxed its ends and its elastic band, unless a member's note says otherwise. The other hybrids are single points on HSE06's path, and the other functionals on r²SCAN's. Each member has its own lowest route, so the partner atoms can differ, as well as what the series changes. A route has a start and an end. Each is this route's own local minimum, with the reactants or the products side by side, and their lowest form can lie well under it. A site alone was relaxed once from the clean stack's structure, with no search for lower forms. Against 10 measured activation energies of H₂'s reaction with dangling bonds and of the H's loss, with zero-point terms, HSE06 was 0.35 eV off on average (16% of their size). That missed our marks, but beat predicting no change between like cases. The others' mean misses were: HISS 0.36 eV (17%), r²SCAN 0.39 eV (18%). At the Si and Ge of a channel, its barriers counted from H₂ in the gas were on average 0.33 eV too low (21%), and its energies to free an H atom 0.48 eV too high (18%). Some of the measured barriers count from H₂ dissolved in the oxide, which could move that first error by 0.1 eV (6%) either way. Those are all in Si, SiGe, SiC or SiO₂, and no other material's, passivant's or step's energy was checked."], "members": [{"member": "a dangling bond on Si, backed by three Si, at H111, 0.6 Å into the Si from interface 1, the upper (001) face of Si under HfO₂", "note": "In HSE06 the program warned that an end may lie above its minimum, which would make the barrier from it too low. In HSE06 the path passes a well of at least 0.89 eV, so it is more than one step, and only one of its tops was climbed. In HSE06 the path dips at least 0.06 eV under its end on that side of the top, so the barrier from that dip is higher. The two paths differ in whether Hf224–F239 changes, so some of the functionals' spread may come from that.", "HSE06": -0.38, "HISS": -0.4, "r²SCAN": -0.42, "r²SCAN+rVV10": -0.4, "RPBE": -0.45}, {"member": "a dangling bond on Si, backed by three Si, at H124, 0.7 Å into the Si from interface 2, the lower (001) face of Si under HfO₂", "HSE06": -0.68, "HISS": -0.76, "r²SCAN": -0.77, "r²SCAN+rVV10": -0.75, "RPBE": -0.62}, {"member": "a dangling bond on Si, backed by two Si and one O, at H113, 0.4 Å into the Si from interface 1, the upper (001) face of Si under HfO₂", "HSE06": -1.0, "HISS": -1.08, "r²SCAN": -1.03, "r²SCAN+rVV10": -1.02, "RPBE": -0.97}, {"member": "a dangling bond on Si, backed by two Si and one O, at H122, 0.6 Å into the Si from interface 2, the lower (001) face of Si under HfO₂", "HSE06": -1.21, "HISS": -1.26, "r²SCAN": -1.26, "r²SCAN+rVV10": -1.26, "RPBE": -1.27}], "agreement": {"margin": 0.05, "all methods": {"on_each_member's_sign": {"agree": 4, "disagree": 0}, "on_each_pair's_order": {"agree": 6, "disagree": 0}}, "HISS against HSE06": {"on_each_member's_sign": {"agree": 4, "disagree": 0}, "on_each_pair's_order": {"agree": 6, "disagree": 0}, "mean_difference": -0.0575, "mean_absolute_difference_as_percent_of_the_mean_size": 7.0, "mean_absolute_difference_in_changes_between_members_as_percent_of_their_mean_size": 7.5}, "r²SCAN against HSE06": {"on_each_member's_sign": {"agree": 4, "disagree": 0}, "on_each_pair's_order": {"agree": 6, "disagree": 0}, "mean_difference": -0.0525, "mean_absolute_difference_as_percent_of_the_mean_size": 6.4, "mean_absolute_difference_in_changes_between_members_as_percent_of_their_mean_size": 6.8}, "r²SCAN+rVV10 against HSE06": {"on_each_member's_sign": {"agree": 4, "disagree": 0}, "on_each_pair's_order": {"agree": 6, "disagree": 0}, "mean_difference": -0.04, "mean_absolute_difference_as_percent_of_the_mean_size": 4.9, "mean_absolute_difference_in_changes_between_members_as_percent_of_their_mean_size": 6.4}, "RPBE against HSE06": {"on_each_member's_sign": {"agree": 4, "disagree": 0}, "on_each_pair's_order": {"agree": 6, "disagree": 0}, "mean_difference": -0.01, "mean_absolute_difference_as_percent_of_the_mean_size": 6.7, "mean_absolute_difference_in_changes_between_members_as_percent_of_their_mean_size": 17.1}}}, {"quantity": "the top's height over the separated reactants, with the site neutral, any molecule in the gas and any carrier at the band edge of Si, in eV", "methods_and_checks": ["Plane-wave PAW DFT, with waves that fade out about a cutoff of 510 eV and end at 561, the one k-point (¼, ¼, ¼) and 0.01 eV of Gaussian smearing. A learned potential proposed each route, and r²SCAN and HSE06 each relaxed its ends and its elastic band, unless a member's note says otherwise. The other hybrids are single points on HSE06's path, and the other functionals on r²SCAN's. Each member has its own lowest route, so the partner atoms can differ, as well as what the series changes. A route has a start and an end. Each is this route's own local minimum, with the reactants or the products side by side, and their lowest form can lie well under it. A site alone was relaxed once from the clean stack's structure, with no search for lower forms. Against 10 measured activation energies of H₂'s reaction with dangling bonds and of the H's loss, with zero-point terms, HSE06 was 0.35 eV off on average (16% of their size). That missed our marks, but beat predicting no change between like cases. The others' mean misses were: HISS 0.36 eV (17%), r²SCAN 0.39 eV (18%). At the Si and Ge of a channel, its barriers counted from H₂ in the gas were on average 0.33 eV too low (21%), and its energies to free an H atom 0.48 eV too high (18%). Some of the measured barriers count from H₂ dissolved in the oxide, which could move that first error by 0.1 eV (6%) either way. Those are all in Si, SiGe, SiC or SiO₂, and no other material's, passivant's or step's energy was checked."], "members": [{"member": "a dangling bond on Si, backed by three Si, at H111, 0.6 Å into the Si from interface 1, the upper (001) face of Si under HfO₂", "note": "In HSE06 the program warned that an end may lie above its minimum, which would make the barrier from it too low. In HSE06 the path passes a well of at least 0.89 eV, so it is more than one step, and only one of its tops was climbed. In HSE06 the path dips at least 0.06 eV under its end on that side of the top, so the barrier from that dip is higher. The two paths differ in whether Hf224–F239 changes, so some of the functionals' spread may come from that.", "HSE06": 1.59, "HISS": 1.64, "r²SCAN": 1.24, "r²SCAN+rVV10": 1.02, "RPBE": 1.82}, {"member": "a dangling bond on Si, backed by three Si, at H124, 0.7 Å into the Si from interface 2, the lower (001) face of Si under HfO₂", "HSE06": 1.18, "HISS": 1.23, "r²SCAN": 0.96, "r²SCAN+rVV10": 0.79, "RPBE": 1.38}, {"member": "a dangling bond on Si, backed by two Si and one O, at H113, 0.4 Å into the Si from interface 1, the upper (001) face of Si under HfO₂", "HSE06": 1.02, "HISS": 1.02, "r²SCAN": 0.65, "r²SCAN+rVV10": 0.46, "RPBE": 1.17}, {"member": "a dangling bond on Si, backed by two Si and one O, at H122, 0.6 Å into the Si from interface 2, the lower (001) face of Si under HfO₂", "HSE06": 1.27, "HISS": 1.32, "r²SCAN": 1.02, "r²SCAN+rVV10": 0.86, "RPBE": 1.48}], "agreement": {"margin": 0.05, "all methods": {"on_each_member's_sign": {"agree": 4, "disagree": 0}, "on_each_pair's_order": {"agree": 6, "disagree": 0}}, "HISS against HSE06": {"on_each_member's_sign": {"agree": 4, "disagree": 0}, "on_each_pair's_order": {"agree": 6, "disagree": 0}, "mean_difference": 0.0375, "mean_absolute_difference_as_percent_of_the_mean_size": 3.0, "mean_absolute_difference_in_changes_between_members_as_percent_of_their_mean_size": 8.3}, "r²SCAN against HSE06": {"on_each_member's_sign": {"agree": 4, "disagree": 0}, "on_each_pair's_order": {"agree": 6, "disagree": 0}, "mean_difference": -0.297, "mean_absolute_difference_as_percent_of_the_mean_size": 23.5, "mean_absolute_difference_in_changes_between_members_as_percent_of_their_mean_size": 30.6}, "r²SCAN+rVV10 against HSE06": {"on_each_member's_sign": {"agree": 4, "disagree": 0}, "on_each_pair's_order": {"agree": 6, "disagree": 0}, "mean_difference": -0.483, "mean_absolute_difference_as_percent_of_the_mean_size": 38.1, "mean_absolute_difference_in_changes_between_members_as_percent_of_their_mean_size": 38.3}, "RPBE against HSE06": {"on_each_member's_sign": {"agree": 4, "disagree": 0}, "on_each_pair's_order": {"agree": 6, "disagree": 0}, "mean_difference": 0.197, "mean_absolute_difference_as_percent_of_the_mean_size": 15.6, "mean_absolute_difference_in_changes_between_members_as_percent_of_their_mean_size": 13.9}}}, {"quantity": "the reaction energy between the separated reactants and products, in eV", "methods_and_checks": ["Plane-wave PAW DFT, with waves that fade out about a cutoff of 510 eV and end at 561, the one k-point (¼, ¼, ¼) and 0.01 eV of Gaussian smearing. A learned potential proposed each route, and r²SCAN and HSE06 each relaxed its ends and its elastic band, unless a member's note says otherwise. The other hybrids are single points on HSE06's path, and the other functionals on r²SCAN's. Each member has its own lowest route, so the partner atoms can differ, as well as what the series changes. A route has a start and an end. Each is this route's own local minimum, with the reactants or the products side by side, and their lowest form can lie well under it. A site alone was relaxed once from the clean stack's structure, with no search for lower forms. Against 10 measured activation energies of H₂'s reaction with dangling bonds and of the H's loss, with zero-point terms, HSE06 was 0.35 eV off on average (16% of their size). That missed our marks, but beat predicting no change between like cases. The others' mean misses were: HISS 0.36 eV (17%), r²SCAN 0.39 eV (18%). At the Si and Ge of a channel, its barriers counted from H₂ in the gas were on average 0.33 eV too low (21%), and its energies to free an H atom 0.48 eV too high (18%). Some of the measured barriers count from H₂ dissolved in the oxide, which could move that first error by 0.1 eV (6%) either way. Those are all in Si, SiGe, SiC or SiO₂, and no other material's, passivant's or step's energy was checked."], "members": [{"member": "a dangling bond on Si, backed by three Si, at H111, 0.6 Å into the Si from interface 1, the upper (001) face of Si under HfO₂", "note": "In HSE06 the program warned that an end may lie above its minimum, which would make the barrier from it too low. In HSE06 the path passes a well of at least 0.89 eV, so it is more than one step, and only one of its tops was climbed. In HSE06 the path dips at least 0.06 eV under its end on that side of the top, so the barrier from that dip is higher. The two paths differ in whether Hf224–F239 changes, so some of the functionals' spread may come from that.", "HSE06": -0.62, "HISS": -0.66, "r²SCAN": -0.83, "r²SCAN+rVV10": -0.88, "RPBE": -0.56}, {"member": "a dangling bond on Si, backed by three Si, at H124, 0.7 Å into the Si from interface 2, the lower (001) face of Si under HfO₂", "HSE06": -1.19, "HISS": -1.28, "r²SCAN": -1.38, "r²SCAN+rVV10": -1.43, "RPBE": -1.07}, {"member": "a dangling bond on Si, backed by two Si and one O, at H113, 0.4 Å into the Si from interface 1, the upper (001) face of Si under HfO₂", "HSE06": -1.08, "HISS": -1.12, "r²SCAN": -1.28, "r²SCAN+rVV10": -1.34, "RPBE": -1.0}, {"member": "a dangling bond on Si, backed by two Si and one O, at H122, 0.6 Å into the Si from interface 2, the lower (001) face of Si under HfO₂", "HSE06": -1.17, "HISS": -1.22, "r²SCAN": -1.38, "r²SCAN+rVV10": -1.43, "RPBE": -1.07}], "agreement": {"margin": 0.05, "all methods": {"on_each_member's_sign": {"agree": 4, "disagree": 0}, "on_each_pair's_order": {"agree": 5, "disagree": 0, "too_close_to_tell": 1}}, "HISS against HSE06": {"on_each_member's_sign": {"agree": 4, "disagree": 0}, "on_each_pair's_order": {"agree": 5, "disagree": 0, "too_close_to_tell": 1}, "mean_difference": -0.055, "mean_absolute_difference_as_percent_of_the_mean_size": 5.4, "mean_absolute_difference_in_changes_between_members_as_percent_of_their_mean_size": 8.9}, "r²SCAN against HSE06": {"on_each_member's_sign": {"agree": 4, "disagree": 0}, "on_each_pair's_order": {"agree": 5, "disagree": 0, "too_close_to_tell": 1}, "mean_difference": -0.202, "mean_absolute_difference_as_percent_of_the_mean_size": 20.0, "mean_absolute_difference_in_changes_between_members_as_percent_of_their_mean_size": 3.9}, "r²SCAN+rVV10 against HSE06": {"on_each_member's_sign": {"agree": 4, "disagree": 0}, "on_each_pair's_order": {"agree": 5, "disagree": 0, "too_close_to_tell": 1}, "mean_difference": -0.255, "mean_absolute_difference_as_percent_of_the_mean_size": 25.1, "mean_absolute_difference_in_changes_between_members_as_percent_of_their_mean_size": 3.3}, "RPBE against HSE06": {"on_each_member's_sign": {"agree": 4, "disagree": 0}, "on_each_pair's_order": {"agree": 5, "disagree": 0, "too_close_to_tell": 1}, "mean_difference": 0.09, "mean_absolute_difference_as_percent_of_the_mean_size": 8.9, "mean_absolute_difference_in_changes_between_members_as_percent_of_their_mean_size": 11.1}}}]}